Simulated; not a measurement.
{"material": "Ni₃Ge on InP(001)", "family": "metallic compounds on III–V and II–VI semiconductors", "design": {"semiconductor": "InP", "face": "(001)", "contact": "Ni3Ge"}, "name": "Ni₃Ge on InP(001)", "semiconductor": "InP", "semiconductor_face": "(001)", "contact": "Ni3Ge", "contact_structure": "Cu₃Au type", "contact_space_group": "Pm-3m", "spin": "none, so any magnetic order is left out", "terminating_element": null, "segregated_element": null, "method": "Periodic cells of alternating semiconductor and contact, each with two interfaces and its own orientation of the contact, which takes the strain. The learned potential PET-MAD chose each cell's endings and arrangement. Our DFT code then relaxed all but the semiconductor's middle in r²SCAN (PAW, 480 eV). A barrier joins r²SCAN's Fermi level to the bulk's HSE06 band edges through the electrostatic potential in that middle, with spin–orbit coupling in the valence edge. It and the interface energy are means of the cell's two interfaces. The interface energy is against the bulk semiconductor and the strained contact, whose strain energy is the learned potential's, at the chemical potentials given, and against the pure element for any added atoms. A relaxation has settled once its forces are under 0.12 eV/Å and the next step promises under 0.03 eV, or once they are under 0.35 eV/Å and two steps have gained under 0.03 eV.", "check_against_measurements": {"summary": "This method failed its comparison with measurements on such contacts. Against 47 published barriers of cleanly laid contacts on III–V crystals, nearly all pure metals and two on an antimony-covered face, it was 0.30 eV off (root mean square), and 0.19 eV too low on average. The difference between two contacts on one crystal was 0.22 eV off, which is worse than the 0.17 eV of predicting none, though the difference between two semiconductors under one metal did beat that. These compounds, the ordered alloys and interface energies are unchecked. So these values are this method's, and aren't known to be a real contact's.", "properties": {}}, "notes": ["every interface is clean and at 0 K; the search lets the outer 3 to 4 Å of each crystal mix, which for a reactive metal can take up most or all of the contact, as that may be only 11 Å thick", "the search is short and can miss the lowest arrangement, and the barriers have no image lowering or band bending", "the k-mesh is shifted to leave out the zone's centre, so states at a band's very edge aren't sampled; a negative barrier means that the Fermi level lies in the band, and its size is rough", "VASP supplied the band edges' small steps from the k-mesh to the true extrema, and the spin–orbit shift"], "caution": "Some of these results are doubtful; see the notes after them.", "electron_barrier_eV": 0.45, "hole_barrier_eV": 0.88, "hse06_band_gap_eV": 1.34, "interface_energy_J_per_m2": 0.68, "values_are": "means over the cells", "cells_without_a_result": 0, "barrier_standard_error_eV": 0.07, "barrier_standard_error_is": "from the 0.14 eV by which such a contact's cells usually scatter", "chemical_potentials_against_the_elements_eV": {"In": -0.38, "P": -0.38, "Ni": -0.16, "Ge": -0.49}, "cells": [{"contact_face": "(100)", "contact_strains_percent": [5.7, 5.7], "area_angstrom2": 69.7, "formula": "Ge20In32Ni68P36", "electron_barrier_eV": 0.46, "hole_barrier_eV": 0.87, "interface_energy_J_per_m2": 0.21, "k_mesh": [4, 4, 1], "largest_force_eV_per_angstrom": 0.099, "relaxation_settled": true, "thickest_mixed_layer_angstrom": 0.3, "contact_atoms": 88, "contact_atoms_over_3.6_angstrom_from_the_semiconductors": 51, "structure_from_the_learned_potential": {"lattice_angstrom": [[8.349, 0.0, 0.0], [0.0, 8.349, 0.0], [-1.983, -1.873, 38.825]], "species": ["Ge", "Ge", "Ge", "Ge", "Ni", "Ni", "Ni", "Ge", "Ni", "Ni", "Ni", "Ni", "Ni", "Ni", "Ni", "P", "Ni", "Ni", "P", "P", "Ni", "Ni", "P", "In", "In", "In", "In", "P", "P", "P", "P", "In", "In", "In", "In", "P", "P", "P", "P", "In", "In", "In", "In", "P", "P", "P", "P", "In", "In", "In", "In", "P", "P", "P", "P", "In", "In", "In", "In", "P", "P", "P", "P", "In", "In", "In", "In", "P", "P", "P", "P", "In", "In", "In", "In", "P", "P", "P", "P", "In", "In", "In", "In", "P", "Ni", "Ni", "P", "Ni", "P", "P", "Ni", "Ni", "Ni", "Ni", "Ni", "Ni", "Ni", "Ni", "Ge", "Ni", "Ni", "Ni", "Ge", "Ge", "Ge", "Ge", "Ni", "Ni", "Ni", "Ni", "Ni", "Ni", "Ni", "Ni", "Ni", "Ni", "Ni", "Ni", "Ni", "Ni", "Ni", "Ge", "Ge", "Ge", "Ge", "Ge", "Ni", "Ni", "Ni", "Ni", "Ni", "Ni", "Ni", "Ni", "Ni", "Ni", "Ni", "Ni", "Ni", "Ni", "Ni", "Ge", "Ge", "Ge", "Ge", "Ge", "Ni", "Ni", "Ni", "Ni", "Ni", "Ni", "Ni", "Ni", "Ni", "Ni"], "cartesian_positions_angstrom": [[3.119, 4.352, -14.498], [1.44, 7.741, -14.556], [8.062, 2.776, -14.547], [4.884, 1.105, -14.512], [5.584, 3.445, -14.472], [7.449, 0.43, -14.425], [0.462, 5.242, -14.407], [6.523, 6.03, -14.372], [3.885, 7.262, -14.29], [2.21, 1.798, -14.284], [2.293, 5.96, -12.889], [7.036, 4.223, -12.707], [4.751, 5.324, -12.852], [5.928, 7.686, -12.788], [2.786, 3.422, -12.35], [0.801, 4.44, -12.337], [1.743, 0.041, -12.341], [3.981, 1.187, -12.329], [7.873, 0.276, -12.271], [5.002, 3.161, -12.348], [0.439, 2.245, -12.279], [8.228, 6.459, -12.124], [3.865, 7.302, -11.996], [6.606, 2.068, -10.51], [6.318, 6.211, -10.457], [2.188, 1.921, -10.344], [1.8, 6.308, -10.259], [6.237, 8.343, -8.924], [6.292, 4.137, -8.917], [2.116, 4.128, -8.898], [2.046, 8.327, -8.718], [4.206, 4.167, -7.419], [4.214, 8.345, -7.368], [0.015, 4.178, -7.405], [-0.104, 8.359, -7.343], [4.188, 6.244, -5.914], [4.178, 2.093, -5.911], [-0.004, 6.254, -5.904], [-0.009, 2.105, -5.899], [6.262, 2.087, -4.428], [6.262, 6.262, -4.428], [2.087, 2.087, -4.428], [2.087, 6.262, -4.428], [6.262, 4.174, -2.952], [6.262, 0.0, -2.952], [2.087, 4.174, -2.952], [2.087, 0.0, -2.952], [0.0, 8.349, -1.476], [0.0, 4.174, -1.476], [4.174, 8.349, -1.476], [4.174, 4.174, -1.476], [0.0, 2.087, 0.0], [0.0, 6.262, 0.0], [4.174, 2.087, 0.0], [4.174, 6.262, 0.0], [2.087, 6.262, 1.476], [2.087, 2.087, 1.476], [6.262, 6.262, 1.476], [6.262, 2.087, 1.476], [2.087, 0.0, 2.952], [2.087, 4.174, 2.952], [6.262, 0.0, 2.952], [6.262, 4.174, 2.952], [4.174, 4.174, 4.428], [4.174, 8.349, 4.428], [0.0, 4.174, 4.428], [0.0, 0.0, 4.428], [4.179, 6.26, 5.892], [4.183, 2.095, 5.916], [-0.016, 6.256, 5.902], [-0.007, 2.084, 5.922], [6.258, 2.082, 7.422], [6.248, 6.314, 7.389], [2.09, 2.11, 7.39], [2.086, 6.183, 7.343], [2.148, 8.299, 8.766], [6.244, 4.211, 8.855], [6.311, 0.016, 8.921], [2.09, 4.163, 8.911], [8.314, 4.606, 10.349], [4.149, 8.021, 10.328], [0.199, 0.008, 10.366], [4.228, 4.211, 10.439], [3.092, 1.639, 12.097], [8.182, 6.604, 12.177], [3.985, 6.047, 12.2], [7.231, 2.828, 12.214], [0.889, 1.844, 12.26], [1.849, 5.79, 12.329], [6.0, 6.968, 12.378], [7.031, 0.607, 12.386], [5.112, 2.574, 12.653], [2.863, 3.744, 12.664], [6.216, 4.863, 12.83], [4.477, 0.11, 12.925], [0.391, 4.258, 13.077], [0.36, 0.044, 14.266], [3.435, 1.789, 14.381], [4.475, 4.221, 14.427], [6.946, 3.187, 14.44], [5.18, 6.606, 14.446], [2.226, 5.323, 14.451], [2.818, 7.634, 14.5], [7.778, 5.974, 14.49], [1.127, 2.498, 14.534], [6.116, 0.924, 14.534], [3.654, 5.936, 16.317], [0.311, 4.26, 15.932], [5.26, 2.572, 16.097], [1.922, 0.88, 16.15], [6.967, 7.589, 16.023], [4.472, 0.075, 16.062], [1.106, 6.778, 16.072], [6.145, 5.056, 16.078], [2.797, 3.452, 16.105], [7.822, 1.662, 16.15], [5.407, 6.813, 17.781], [1.827, 5.074, 17.738], [7.01, 3.429, 17.718], [3.651, 1.716, 17.756], [0.245, -0.019, 17.798], [2.769, 7.621, 17.794], [7.806, 5.902, 17.763], [4.512, 4.195, 17.772], [1.114, 2.618, 17.742], [6.12, 0.871, 17.794], [3.612, 5.902, 19.288], [0.292, 4.227, 19.46], [5.311, 2.574, 19.437], [1.943, 0.923, 19.374], [6.973, 7.557, 19.527], [4.456, 0.082, 19.486], [1.12, 6.728, 19.485], [6.142, 5.047, 19.416], [2.788, 3.424, 19.355], [7.804, 1.743, 19.359], [5.231, 6.655, 21.049], [2.027, 5.039, 21.105], [7.014, 3.37, 21.105], [3.54, 1.806, 21.081], [0.316, 0.144, 21.044], [2.8, 7.541, 21.047], [7.806, 5.843, 21.082], [4.421, 4.254, 21.056], [1.14, 2.569, 21.079], [6.175, 0.938, 21.054], [3.68, 5.868, 22.843], [0.329, 4.199, 22.812], [5.259, 2.577, 22.685], [1.912, 0.854, 22.747], [6.997, 7.574, 22.618], [4.468, 0.058, 22.606], [1.124, 6.774, 22.656], [6.12, 5.066, 22.731], [2.797, 3.456, 22.885], [7.8, 1.694, 22.804]]}, "structure_relaxed_in_r2scan": {"lattice_angstrom": [[8.349, 0.0, 0.0], [0.0, 8.349, 0.0], [-1.976, -1.888, 38.817]], "species": ["Ge", "Ge", "Ge", "Ge", "Ni", "Ni", "Ni", "Ge", "Ni", "Ni", "Ni", "Ni", "Ni", "Ni", "Ni", "P", "Ni", "Ni", "P", "P", "Ni", "Ni", "P", "In", "In", "In", "In", "P", "P", "P", "P", "In", "In", "In", "In", "P", "P", "P", "P", "In", "In", "In", "In", "P", "P", "P", "P", "In", "In", "In", "In", "P", "P", "P", "P", "In", "In", "In", "In", "P", "P", "P", "P", "In", "In", "In", "In", "P", "P", "P", "P", "In", "In", "In", "In", "P", "P", "P", "P", "In", "In", "In", "In", "P", "Ni", "Ni", "P", "Ni", "P", "P", "Ni", "Ni", "Ni", "Ni", "Ni", "Ni", "Ni", "Ni", "Ge", "Ni", "Ni", "Ni", "Ge", "Ge", "Ge", "Ge", "Ni", "Ni", "Ni", "Ni", "Ni", "Ni", "Ni", "Ni", "Ni", "Ni", "Ni", "Ni", "Ni", "Ni", "Ni", "Ge", "Ge", "Ge", "Ge", "Ge", "Ni", "Ni", "Ni", "Ni", "Ni", "Ni", "Ni", "Ni", "Ni", "Ni", "Ni", "Ni", "Ni", "Ni", "Ni", "Ge", "Ge", "Ge", "Ge", "Ge", "Ni", "Ni", "Ni", "Ni", "Ni", "Ni", "Ni", "Ni", "Ni", "Ni"], "cartesian_positions_angstrom": [[3.141, 4.384, -14.502], [1.432, 7.755, -14.55], [8.043, 2.79, -14.549], [4.867, 1.126, -14.512], [5.592, 3.53, -14.476], [7.388, 0.432, -14.485], [0.402, 5.26, -14.396], [6.467, 6.048, -14.389], [3.949, 7.224, -14.299], [2.249, 1.803, -14.291], [2.304, 5.972, -12.926], [7.031, 4.174, -12.647], [4.787, 5.355, -12.76], [5.944, 7.717, -12.754], [2.762, 3.405, -12.358], [0.809, 4.456, -12.345], [1.81, 0.048, -12.333], [4.06, 1.204, -12.28], [7.943, 0.239, -12.39], [4.972, 3.195, -12.38], [0.384, 2.233, -12.242], [8.236, 6.439, -12.082], [3.863, 7.309, -11.976], [6.603, 2.05, -10.551], [6.313, 6.182, -10.454], [2.154, 1.926, -10.342], [1.753, 6.315, -10.266], [6.24, 8.342, -8.953], [6.285, 4.109, -8.919], [2.133, 4.132, -8.909], [2.04, 8.331, -8.721], [4.209, 4.16, -7.411], [4.222, 8.35, -7.38], [0.017, 4.164, -7.419], [-0.108, 8.359, -7.346], [4.186, 6.248, -5.917], [4.177, 2.088, -5.902], [-0.004, 6.244, -5.91], [-0.01, 2.104, -5.896], [6.262, 2.087, -4.428], [6.262, 6.262, -4.428], [2.087, 2.087, -4.428], [2.087, 6.262, -4.428], [6.262, 4.174, -2.952], [6.262, 0.0, -2.952], [2.087, 4.174, -2.952], [2.087, 0.0, -2.952], [0.0, 8.349, -1.476], [0.0, 4.174, -1.476], [4.174, 8.349, -1.476], [4.174, 4.174, -1.476], [0.0, 2.087, 0.0], [0.0, 6.262, 0.0], [4.174, 2.087, 0.0], [4.174, 6.262, 0.0], [2.087, 6.262, 1.476], [2.087, 2.087, 1.476], [6.262, 6.262, 1.476], [6.262, 2.087, 1.476], [2.087, 0.0, 2.952], [2.087, 4.174, 2.952], [6.262, 0.0, 2.952], [6.262, 4.174, 2.952], [4.174, 4.174, 4.428], [4.174, 8.349, 4.428], [0.0, 4.174, 4.428], [0.0, 0.0, 4.428], [4.188, 6.26, 5.897], [4.183, 2.095, 5.919], [-0.008, 6.255, 5.9], [-0.002, 2.084, 5.919], [6.265, 2.082, 7.424], [6.264, 6.319, 7.397], [2.091, 2.104, 7.398], [2.091, 6.168, 7.352], [2.15, 8.284, 8.779], [6.265, 4.218, 8.869], [6.313, 0.025, 8.941], [2.113, 4.15, 8.937], [8.333, 4.56, 10.375], [4.145, 7.97, 10.345], [0.209, 0.007, 10.382], [4.256, 4.186, 10.48], [3.12, 1.636, 12.073], [8.188, 6.571, 12.171], [3.972, 6.054, 12.214], [7.23, 2.781, 12.247], [0.909, 1.883, 12.221], [1.847, 5.785, 12.352], [5.996, 6.969, 12.368], [7.054, 0.58, 12.385], [5.098, 2.596, 12.623], [2.831, 3.737, 12.702], [6.212, 4.851, 12.724], [4.494, 0.119, 12.938], [0.367, 4.256, 13.076], [0.345, 0.056, 14.291], [3.459, 1.806, 14.382], [4.49, 4.226, 14.422], [6.882, 3.25, 14.44], [5.209, 6.586, 14.439], [2.196, 5.316, 14.466], [2.81, 7.647, 14.477], [7.752, 5.963, 14.502], [1.13, 2.492, 14.522], [6.116, 0.941, 14.539], [3.668, 5.92, 16.288], [0.298, 4.25, 15.961], [5.247, 2.575, 16.125], [1.94, 0.898, 16.15], [6.945, 7.586, 16.038], [4.463, 0.072, 16.066], [1.108, 6.778, 16.069], [6.138, 5.059, 16.134], [2.794, 3.456, 16.106], [7.815, 1.693, 16.133], [5.377, 6.825, 17.794], [1.843, 5.085, 17.732], [7.0, 3.414, 17.732], [3.653, 1.717, 17.763], [0.25, -0.001, 17.774], [2.78, 7.618, 17.774], [7.813, 5.913, 17.758], [4.496, 4.195, 17.784], [1.11, 2.616, 17.738], [6.113, 0.885, 17.789], [3.609, 5.911, 19.307], [0.287, 4.234, 19.44], [5.304, 2.573, 19.468], [1.942, 0.914, 19.364], [6.985, 7.568, 19.494], [4.453, 0.094, 19.492], [1.121, 6.737, 19.464], [6.142, 5.053, 19.401], [2.783, 3.421, 19.343], [7.8, 1.737, 19.36], [5.262, 6.681, 21.041], [2.0, 5.034, 21.075], [7.029, 3.38, 21.098], [3.513, 1.804, 21.071], [0.319, 0.137, 21.055], [2.789, 7.54, 21.044], [7.8, 5.852, 21.07], [4.418, 4.273, 21.037], [1.125, 2.569, 21.068], [6.193, 0.923, 21.06], [3.671, 5.884, 22.776], [0.317, 4.201, 22.806], [5.249, 2.591, 22.632], [1.927, 0.86, 22.754], [7.012, 7.576, 22.638], [4.456, 0.078, 22.594], [1.13, 6.742, 22.649], [6.12, 5.067, 22.714], [2.784, 3.473, 22.82], [7.8, 1.708, 22.808]]}}, {"contact_face": "(110)", "contact_strains_percent": [2.3, -3.5], "area_angstrom2": 104.6, "formula": "Ge27In48Ni89P56", "electron_barrier_eV": 0.53, "hole_barrier_eV": 0.81, "interface_energy_J_per_m2": 0.86, "rough_electron_barriers_at_the_semiconductors_upper_and_lower_faces_from_the_field_in_its_middle_eV": [0.26, 0.79], "k_mesh": [4, 2, 1], "largest_force_eV_per_angstrom": 0.086, "relaxation_settled": true, "thickest_mixed_layer_angstrom": 1.3, "contact_atoms": 116, "contact_atoms_over_3.6_angstrom_from_the_semiconductors": 62, "structure_from_the_learned_potential": {"lattice_angstrom": [[4.174, 4.174, 0.0], [-12.523, 12.523, 0.0], [-3.253, 2.399, 36.964]], "species": ["Ni", "Ge", "Ge", "Ni", "Ge", "Ge", "Ge", "Ni", "Ge", "Ni", "Ni", "Ni", "Ni", "Ni", "Ni", "Ni", "Ni", "Ni", "Ni", "Ni", "Ni", "Ni", "Ni", "P", "P", "Ni", "P", "Ge", "Ge", "Ge", "Ni", "Ni", "Ni", "P", "P", "P", "P", "Ni", "In", "In", "In", "In", "In", "In", "P", "P", "P", "P", "P", "P", "In", "In", "In", "In", "In", "In", "P", "P", "P", "P", "P", "P", "In", "In", "In", "In", "In", "In", "P", "P", "P", "P", "P", "P", "In", "In", "In", "In", "In", "In", "P", "P", "P", "P", "P", "P", "In", "In", "In", "In", "In", "In", "P", "P", "P", "P", "P", "P", "In", "In", "In", "In", "In", "In", "P", "P", "P", "P", "P", "P", "In", "In", "In", "In", "In", "In", "P", "P", "P", "P", "P", "P", "In", "In", "In", "In", "In", "In", "Ni", "P", "P", "P", "P", "P", "P", "P", "Ni", "Ni", "Ni", "Ni", "Ni", "Ni", "Ni", "Ni", "Ni", "Ni", "Ni", "Ni", "Ni", "Ni", "Ge", "Ni", "Ge", "Ni", "Ni", "Ni", "Ge", "Ge", "Ge", "Ge", "Ni", "Ni", "Ni", "Ni", "Ni", "Ni", "Ni", "Ni", "Ni", "Ni", "Ni", "Ni", "Ge", "Ge", "Ge", "Ge", "Ge", "Ge", "Ni", "Ni", "Ni", "Ni", "Ni", "Ni", "Ni", "Ni", "Ni", "Ni", "Ni", "Ni", "Ni", "Ni", "Ni", "Ni", "Ni", "Ni", "Ge", "Ge", "Ge", "Ge", "Ge", "Ge", "Ni", "Ni", "Ni", "Ni", "Ni", "Ni", "Ni", "Ni", "Ni", "Ni", "Ni", "Ni", "Ni", "Ni", "Ni", "Ni", "Ni", "Ni"], "cartesian_positions_angstrom": [[-6.484, 14.356, -15.284], [-0.591, 5.72, -15.27], [-4.038, 6.384, -15.32], [-0.231, 8.1, -15.283], [-10.287, 12.708, -15.19], [2.847, 5.032, -15.174], [-6.822, 11.871, -15.205], [-3.669, 8.815, -15.278], [-3.325, 11.239, -15.249], [2.575, 2.601, -15.083], [-1.017, 3.278, -15.141], [-7.155, 9.478, -15.16], [-2.487, 4.974, -14.046], [-8.831, 11.108, -13.969], [-5.472, 7.816, -14.003], [-1.689, 9.464, -13.994], [0.482, 1.738, -13.896], [-5.072, 12.805, -13.896], [-7.796, 15.898, -13.79], [0.949, 4.228, -13.856], [-5.169, 10.317, -13.858], [-8.244, 13.46, -13.818], [1.079, 6.732, -13.726], [-3.511, 8.592, -13.053], [-6.464, 14.353, -12.962], [-1.437, 6.955, -13.001], [-4.207, 4.37, -12.913], [2.58, 2.946, -12.756], [-6.973, 9.099, -12.806], [-0.979, 3.231, -12.739], [-10.327, 13.185, -12.504], [-3.071, 10.785, -12.645], [-4.007, 6.475, -12.466], [0.066, 5.492, -12.156], [0.07, 0.602, -12.046], [-8.512, 12.11, -11.998], [-4.9, 11.661, -11.958], [-8.852, 9.894, -11.759], [-5.851, 6.372, -10.531], [-2.338, 6.316, -10.531], [2.091, 6.138, -10.458], [-6.681, 10.566, -10.263], [-9.682, 14.418, -10.153], [-6.741, 14.576, -10.121], [-2.118, 4.181, -9.027], [-2.031, 8.408, -9.017], [-6.209, 8.375, -8.914], [2.094, 4.098, -8.886], [-10.433, 12.487, -8.678], [-6.324, 12.499, -8.652], [-4.111, 12.447, -7.403], [-8.383, 12.47, -7.191], [0.008, 8.349, -7.458], [-4.106, 8.372, -7.458], [4.12, 4.252, -7.334], [-0.043, 4.201, -7.479], [-8.343, 10.331, -5.854], [-8.36, 14.652, -5.868], [-4.16, 6.267, -5.953], [-4.155, 10.394, -5.896], [-0.017, 2.165, -5.898], [-0.004, 6.271, -5.946], [-6.262, 6.262, -4.428], [-6.262, 10.436, -4.428], [2.087, 6.262, -4.428], [-2.087, 6.262, -4.428], [-6.262, 14.611, -4.428], [-10.436, 14.611, -4.428], [-6.262, 8.349, -2.952], [-6.262, 12.524, -2.952], [-2.087, 4.174, -2.952], [-2.087, 8.349, -2.952], [-10.436, 12.524, -2.952], [2.087, 4.174, -2.952], [0.0, 8.349, -1.476], [-4.174, 8.349, -1.476], [4.174, 4.174, -1.476], [0.0, 4.174, -1.476], [-4.174, 12.524, -1.476], [-8.349, 12.524, -1.476], [-4.174, 6.262, 0.0], [-4.174, 10.436, 0.0], [0.0, 2.087, 0.0], [0.0, 6.262, 0.0], [-8.349, 10.436, 0.0], [-8.349, 14.611, 0.0], [2.087, 6.262, 1.476], [-2.087, 6.262, 1.476], [-6.262, 14.611, 1.476], [-10.436, 14.611, 1.476], [-2.087, 10.436, 1.476], [-6.262, 10.436, 1.476], [-2.087, 4.174, 2.952], [-2.087, 8.349, 2.952], [-10.436, 12.524, 2.952], [2.087, 4.174, 2.952], [-6.262, 8.349, 2.952], [-6.262, 12.524, 2.952], [4.174, 4.174, 4.428], [0.0, 4.174, 4.428], [-4.174, 12.524, 4.428], [-8.349, 12.524, 4.428], [0.0, 8.349, 4.428], [-4.174, 8.349, 4.428], [0.066, 2.076, 5.934], [0.067, 6.278, 5.916], [-8.413, 10.432, 5.912], [-8.394, 14.607, 5.948], [-4.194, 6.258, 5.901], [-4.173, 10.439, 5.859], [-6.324, 14.634, 7.439], [-10.432, 14.529, 7.533], [-2.129, 10.489, 7.362], [-6.268, 10.39, 7.278], [2.174, 6.285, 7.405], [-2.067, 6.278, 7.301], [-2.229, 8.364, 8.756], [-6.232, 12.436, 8.754], [-6.27, 8.389, 8.841], [-1.888, 4.257, 8.845], [1.973, 4.205, 8.898], [-10.503, 12.437, 9.067], [-4.164, 4.278, 9.9], [-8.163, 12.171, 10.369], [-8.389, 8.476, 10.326], [-4.235, 8.347, 10.429], [3.791, 4.206, 10.597], [0.072, 4.506, 10.658], [-10.549, 12.139, 11.431], [-4.031, 6.036, 11.786], [-3.294, 10.606, 11.785], [-6.819, 14.076, 11.864], [-0.453, 7.037, 12.003], [-1.14, 2.489, 12.035], [-10.224, 14.309, 12.07], [-6.681, 10.294, 12.084], [-8.859, 10.245, 12.312], [-1.613, 8.891, 12.81], [-4.876, 9.402, 12.739], [-5.066, 11.903, 12.775], [-8.35, 15.3, 12.861], [-2.743, 4.023, 12.844], [1.125, 5.777, 12.876], [0.828, 3.342, 12.916], [-5.655, 7.134, 12.86], [-8.62, 12.848, 12.904], [0.354, 1.003, 12.925], [-2.281, 6.448, 13.02], [-7.231, 8.898, 13.834], [-6.542, 13.695, 14.01], [-10.462, 11.93, 14.173], [-1.135, 2.532, 14.246], [-0.746, 4.912, 14.288], [-3.719, 8.014, 14.247], [-0.367, 7.324, 14.289], [-10.151, 14.365, 14.277], [2.697, 4.271, 14.278], [-3.416, 10.542, 14.299], [-6.968, 11.344, 14.272], [-4.166, 5.63, 14.402], [-8.86, 10.376, 15.328], [-5.392, 9.68, 15.34], [-4.946, 12.133, 15.348], [-8.168, 15.227, 15.424], [-1.9, 8.969, 15.483], [-8.505, 12.818, 15.422], [-5.742, 7.273, 15.431], [0.479, 0.95, 15.477], [-2.639, 4.074, 15.525], [0.805, 3.379, 15.506], [1.186, 5.801, 15.525], [-2.24, 6.508, 15.581], [-7.286, 8.813, 16.638], [-3.819, 8.092, 16.735], [-6.593, 13.672, 16.669], [-1.072, 2.499, 16.801], [-10.095, 14.345, 16.767], [-0.349, 7.378, 16.814], [-6.935, 11.232, 16.66], [-3.477, 10.526, 16.713], [-10.43, 11.922, 16.68], [-0.712, 4.931, 16.792], [2.761, 4.236, 16.737], [-4.175, 5.657, 16.81], [-5.746, 7.232, 17.95], [-5.396, 9.664, 17.917], [-2.255, 6.506, 18.066], [-1.916, 8.952, 18.005], [-5.036, 12.111, 17.902], [-8.867, 10.361, 17.906], [0.518, 0.947, 17.991], [0.859, 3.378, 18.023], [-8.516, 12.789, 17.948], [-8.161, 15.218, 17.968], [1.2, 5.809, 18.051], [-2.619, 4.074, 18.05], [-3.494, 10.534, 19.185], [-4.186, 5.653, 19.277], [-6.948, 11.225, 19.156], [2.786, 4.251, 19.238], [-10.427, 11.912, 19.21], [-0.698, 4.951, 19.305], [-7.307, 8.8, 19.167], [-3.835, 8.1, 19.226], [-6.6, 13.65, 19.201], [-1.056, 2.509, 19.291], [-10.075, 14.354, 19.261], [-0.355, 7.389, 19.32], [-1.93, 8.951, 20.522], [-5.754, 7.216, 20.435], [-2.608, 4.109, 20.567], [-2.301, 6.528, 20.574], [-5.403, 9.646, 20.475], [-5.037, 12.083, 20.431], [-8.136, 15.191, 20.516], [0.546, 0.942, 20.499], [-8.861, 10.354, 20.429], [-8.519, 12.775, 20.486], [0.849, 3.396, 20.536], [1.207, 5.855, 20.588]]}, "structure_relaxed_in_r2scan": {"lattice_angstrom": [[4.174, 4.174, 0.0], [-12.523, 12.523, 0.0], [-3.251, 2.385, 36.982]], "species": ["Ni", "Ge", "Ge", "Ni", "Ge", "Ge", "Ge", "Ni", "Ge", "Ni", "Ni", "Ni", "Ni", "Ni", "Ni", "Ni", "Ni", "Ni", "Ni", "Ni", "Ni", "Ni", "Ni", "P", "P", "Ni", "P", "Ge", "Ge", "Ge", "Ni", "Ni", "Ni", "P", "P", "P", "P", "Ni", "In", "In", "In", "In", "In", "In", "P", "P", "P", "P", "P", "P", "In", "In", "In", "In", "In", "In", "P", "P", "P", "P", "P", "P", "In", "In", "In", "In", "In", "In", "P", "P", "P", "P", "P", "P", "In", "In", "In", "In", "In", "In", "P", "P", "P", "P", "P", "P", "In", "In", "In", "In", "In", "In", "P", "P", "P", "P", "P", "P", "In", "In", "In", "In", "In", "In", "P", "P", "P", "P", "P", "P", "In", "In", "In", "In", "In", "In", "P", "P", "P", "P", "P", "P", "In", "In", "In", "In", "In", "In", "Ni", "P", "P", "P", "P", "P", "P", "P", "Ni", "Ni", "Ni", "Ni", "Ni", "Ni", "Ni", "Ni", "Ni", "Ni", "Ni", "Ni", "Ni", "Ni", "Ge", "Ni", "Ge", "Ni", "Ni", "Ni", "Ge", "Ge", "Ge", "Ge", "Ni", "Ni", "Ni", "Ni", "Ni", "Ni", "Ni", "Ni", "Ni", "Ni", "Ni", "Ni", "Ge", "Ge", "Ge", "Ge", "Ge", "Ge", "Ni", "Ni", "Ni", "Ni", "Ni", "Ni", "Ni", "Ni", "Ni", "Ni", "Ni", "Ni", "Ni", "Ni", "Ni", "Ni", "Ni", "Ni", "Ge", "Ge", "Ge", "Ge", "Ge", "Ge", "Ni", "Ni", "Ni", "Ni", "Ni", "Ni", "Ni", "Ni", "Ni", "Ni", "Ni", "Ni", "Ni", "Ni", "Ni", "Ni", "Ni", "Ni"], "cartesian_positions_angstrom": [[-6.47, 14.347, -15.323], [-0.587, 5.729, -15.258], [-4.057, 6.4, -15.323], [-0.251, 8.1, -15.29], [-10.279, 12.732, -15.2], [2.851, 5.06, -15.169], [-6.809, 11.87, -15.216], [-3.688, 8.838, -15.3], [-3.348, 11.255, -15.25], [2.588, 2.624, -15.11], [-1.025, 3.306, -15.144], [-7.154, 9.486, -15.174], [-2.517, 4.989, -14.097], [-8.822, 11.101, -13.998], [-5.5, 7.82, -14.026], [-1.711, 9.451, -13.989], [0.493, 1.775, -13.917], [-5.085, 12.82, -13.908], [-7.784, 15.904, -13.84], [0.973, 4.24, -13.87], [-5.176, 10.318, -13.856], [-8.216, 13.462, -13.852], [1.091, 6.762, -13.702], [-3.547, 8.596, -13.076], [-6.458, 14.393, -12.972], [-1.418, 6.938, -12.968], [-4.209, 4.389, -12.924], [2.622, 2.976, -12.763], [-7.008, 9.109, -12.793], [-0.986, 3.249, -12.713], [-10.316, 13.194, -12.585], [-3.088, 10.76, -12.63], [-4.022, 6.488, -12.463], [0.115, 5.475, -12.142], [0.105, 0.602, -12.076], [-8.491, 12.16, -12.022], [-4.923, 11.66, -11.965], [-8.869, 9.945, -11.757], [-5.851, 6.35, -10.519], [-2.377, 6.308, -10.518], [2.069, 6.126, -10.427], [-6.693, 10.552, -10.247], [-9.633, 14.387, -10.162], [-6.683, 14.541, -10.077], [-2.114, 4.176, -9.026], [-2.04, 8.397, -9.007], [-6.204, 8.362, -8.912], [2.089, 4.071, -8.9], [-10.432, 12.477, -8.674], [-6.334, 12.468, -8.621], [-4.106, 12.439, -7.4], [-8.394, 12.462, -7.171], [0.007, 8.338, -7.453], [-4.107, 8.366, -7.448], [4.112, 4.24, -7.339], [-0.036, 4.191, -7.474], [-8.345, 10.321, -5.846], [-8.36, 14.65, -5.862], [-4.163, 6.26, -5.948], [-4.155, 10.392, -5.891], [-0.018, 2.155, -5.898], [-0.004, 6.263, -5.942], [-6.262, 6.262, -4.428], [-6.262, 10.436, -4.428], [2.087, 6.262, -4.428], [-2.087, 6.262, -4.428], [-6.262, 14.611, -4.428], [-10.436, 14.611, -4.428], [-6.262, 8.349, -2.952], [-6.262, 12.524, -2.952], [-2.087, 4.174, -2.952], [-2.087, 8.349, -2.952], [-10.436, 12.524, -2.952], [2.087, 4.174, -2.952], [0.0, 8.349, -1.476], [-4.174, 8.349, -1.476], [4.174, 4.174, -1.476], [0.0, 4.174, -1.476], [-4.174, 12.524, -1.476], [-8.349, 12.524, -1.476], [-4.174, 6.262, 0.0], [-4.174, 10.436, 0.0], [0.0, 2.087, 0.0], [0.0, 6.262, 0.0], [-8.349, 10.436, 0.0], [-8.349, 14.611, 0.0], [2.087, 6.262, 1.476], [-2.087, 6.262, 1.476], [-6.262, 14.611, 1.476], [-10.436, 14.611, 1.476], [-2.087, 10.436, 1.476], [-6.262, 10.436, 1.476], [-2.087, 4.174, 2.952], [-2.087, 8.349, 2.952], [-10.436, 12.524, 2.952], [2.087, 4.174, 2.952], [-6.262, 8.349, 2.952], [-6.262, 12.524, 2.952], [4.174, 4.174, 4.428], [0.0, 4.174, 4.428], [-4.174, 12.524, 4.428], [-8.349, 12.524, 4.428], [0.0, 8.349, 4.428], [-4.174, 8.349, 4.428], [0.073, 2.079, 5.92], [0.068, 6.277, 5.916], [-8.407, 10.429, 5.914], [-8.393, 14.606, 5.939], [-4.204, 6.251, 5.901], [-4.178, 10.438, 5.862], [-6.324, 14.629, 7.426], [-10.428, 14.529, 7.516], [-2.137, 10.475, 7.364], [-6.266, 10.377, 7.286], [2.188, 6.288, 7.386], [-2.074, 6.253, 7.294], [-2.26, 8.337, 8.756], [-6.245, 12.429, 8.774], [-6.271, 8.373, 8.857], [-1.863, 4.235, 8.855], [2.011, 4.209, 8.899], [-10.497, 12.445, 9.038], [-4.172, 4.227, 9.843], [-8.186, 12.146, 10.367], [-8.387, 8.432, 10.344], [-4.24, 8.285, 10.472], [3.848, 4.163, 10.58], [0.125, 4.528, 10.666], [-10.529, 12.126, 11.454], [-4.017, 5.909, 11.78], [-3.209, 10.541, 11.778], [-6.794, 14.069, 11.903], [-0.497, 7.049, 12.016], [-1.183, 2.593, 12.096], [-10.218, 14.287, 12.103], [-6.632, 10.298, 12.11], [-8.821, 10.235, 12.268], [-1.648, 8.916, 12.797], [-4.831, 9.402, 12.76], [-5.072, 11.898, 12.774], [-8.351, 15.324, 12.861], [-2.824, 4.062, 12.814], [1.12, 5.81, 12.894], [0.853, 3.355, 12.918], [-5.595, 7.139, 12.88], [-8.586, 12.862, 12.892], [0.315, 1.05, 12.886], [-2.323, 6.498, 13.051], [-7.216, 8.899, 13.836], [-6.521, 13.688, 14.036], [-10.451, 11.932, 14.138], [-1.141, 2.563, 14.283], [-0.773, 4.936, 14.264], [-3.718, 8.037, 14.303], [-0.409, 7.352, 14.303], [-10.15, 14.371, 14.282], [2.69, 4.296, 14.254], [-3.424, 10.585, 14.301], [-6.958, 11.346, 14.287], [-4.179, 5.648, 14.422], [-8.85, 10.378, 15.332], [-5.401, 9.69, 15.357], [-4.95, 12.136, 15.375], [-8.155, 15.228, 15.407], [-1.899, 8.994, 15.517], [-8.512, 12.813, 15.422], [-5.756, 7.284, 15.454], [0.479, 0.947, 15.461], [-2.648, 4.09, 15.524], [0.81, 3.391, 15.495], [1.166, 5.809, 15.515], [-2.248, 6.514, 15.613], [-7.293, 8.818, 16.652], [-3.823, 8.099, 16.752], [-6.592, 13.67, 16.664], [-1.075, 2.507, 16.8], [-10.096, 14.349, 16.766], [-0.354, 7.386, 16.821], [-6.944, 11.24, 16.688], [-3.483, 10.523, 16.734], [-10.43, 11.92, 16.675], [-0.715, 4.932, 16.799], [2.763, 4.244, 16.723], [-4.173, 5.659, 16.842], [-5.746, 7.236, 17.958], [-5.4, 9.663, 17.936], [-2.257, 6.508, 18.094], [-1.916, 8.952, 18.037], [-5.04, 12.114, 17.917], [-8.877, 10.362, 17.913], [0.52, 0.948, 17.985], [0.865, 3.381, 18.012], [-8.529, 12.8, 17.942], [-8.161, 15.222, 17.955], [1.203, 5.809, 18.042], [-2.619, 4.077, 18.049], [-3.505, 10.538, 19.205], [-4.187, 5.656, 19.31], [-6.95, 11.219, 19.169], [2.786, 4.264, 19.244], [-10.427, 11.913, 19.217], [-0.693, 4.961, 19.316], [-7.319, 8.8, 19.171], [-3.84, 8.105, 19.243], [-6.611, 13.642, 19.195], [-1.052, 2.521, 19.278], [-10.074, 14.368, 19.254], [-0.342, 7.393, 19.327], [-1.933, 8.945, 20.549], [-5.76, 7.208, 20.425], [-2.599, 4.111, 20.566], [-2.286, 6.528, 20.588], [-5.422, 9.629, 20.484], [-5.047, 12.09, 20.442], [-8.125, 15.188, 20.505], [0.553, 0.954, 20.495], [-8.873, 10.352, 20.428], [-8.527, 12.778, 20.477], [0.843, 3.402, 20.534], [1.223, 5.857, 20.583]]}}, {"contact_face": "(111)", "contact_strains_percent": [0.3, -3.5], "area_angstrom2": 104.6, "formula": "Ge35In48Ni106P52", "electron_barrier_eV": 0.54, "hole_barrier_eV": 0.79, "interface_energy_J_per_m2": 0.75, "k_mesh": [4, 2, 1], "largest_force_eV_per_angstrom": 0.04, "relaxation_settled": true, "thickest_mixed_layer_angstrom": 0.1, "contact_atoms": 141, "contact_atoms_over_3.6_angstrom_from_the_semiconductors": 100, "structure_from_the_learned_potential": {"lattice_angstrom": [[-8.349, 0.0, 0.0], [-4.174, -12.523, 0.0], [-3.417, 1.766, 38.883]], "species": ["Ge", "Ni", "Ni", "Ni", "Ge", "Ge", "Ni", "Ni", "Ni", "Ni", "Ni", "Ge", "Ge", "Ni", "Ni", "Ni", "Ni", "Ni", "Ni", "Ni", "Ge", "Ni", "Ge", "Ni", "Ge", "Ge", "Ge", "Ni", "Ni", "Ni", "Ni", "Ni", "Ni", "Ni", "Ni", "Ni", "Ni", "Ni", "Ni", "Ni", "P", "P", "P", "P", "Ni", "P", "P", "In", "In", "In", "In", "In", "In", "P", "P", "P", "P", "P", "P", "In", "In", "In", "In", "In", "In", "P", "P", "P", "P", "P", "P", "In", "In", "In", "In", "In", "In", "P", "P", "P", "P", "P", "P", "In", "In", "In", "In", "In", "In", "P", "P", "P", "P", "P", "P", "In", "In", "In", "In", "In", "In", "P", "P", "P", "P", "P", "P", "In", "In", "In", "In", "In", "In", "P", "P", "P", "P", "P", "P", "In", "In", "In", "In", "In", "In", "P", "P", "P", "P", "P", "P", "In", "In", "In", "In", "In", "In", "P", "P", "P", "P", "Ni", "Ni", "Ni", "Ni", "Ni", "Ni", "Ni", "Ni", "Ni", "Ni", "Ni", "Ni", "Ge", "Ge", "Ni", "Ge", "Ge", "Ni", "Ni", "Ge", "Ni", "Ni", "Ni", "Ni", "Ni", "Ni", "Ni", "Ni", "Ni", "Ni", "Ge", "Ge", "Ni", "Ni", "Ni", "Ge", "Ge", "Ni", "Ni", "Ge", "Ge", "Ge", "Ge", "Ge", "Ge", "Ni", "Ni", "Ni", "Ni", "Ni", "Ni", "Ni", "Ni", "Ni", "Ni", "Ni", "Ni", "Ni", "Ni", "Ni", "Ge", "Ge", "Ge", "Ge", "Ge", "Ni", "Ni", "Ni", "Ni", "Ni", "Ni", "Ni", "Ni", "Ni", "Ni", "Ni", "Ni", "Ni", "Ni", "Ni", "Ge", "Ge", "Ge", "Ge", "Ge", "Ni", "Ni", "Ni", "Ni", "Ni", "Ni", "Ni", "Ni", "Ni", "Ni", "Ni", "Ni", "Ni", "Ni", "Ni"], "cartesian_positions_angstrom": [[-8.3, -8.45, -15.651], [-8.321, -10.966, -15.69], [-6.196, -7.207, -15.683], [-10.433, -9.728, -15.659], [-4.132, -0.951, -15.599], [-8.308, -3.432, -15.572], [-6.21, -9.709, -15.676], [-4.133, -8.441, -15.665], [-10.433, -12.192, -15.633], [-6.203, -4.671, -15.628], [-6.209, -2.175, -15.599], [-4.116, -5.941, -15.578], [-4.139, -10.967, -15.6], [-8.31, -5.962, -15.614], [-4.151, -3.422, -15.577], [-2.043, -4.704, -15.582], [-8.335, -0.956, -15.592], [-6.221, -12.231, -15.614], [-10.367, -7.204, -15.574], [-2.048, -2.189, -15.581], [-6.856, -5.967, -13.741], [-9.027, -9.66, -13.681], [-6.874, -10.951, -13.701], [-9.028, -12.237, -13.647], [-6.942, -0.916, -13.646], [-11.078, -8.437, -13.655], [-2.777, -3.447, -13.627], [-6.867, -8.448, -13.593], [-6.9, -3.414, -13.51], [-4.794, -9.669, -13.569], [-9.001, -4.707, -13.492], [-4.816, -7.232, -13.52], [-4.829, -4.655, -13.427], [-2.721, -5.969, -13.424], [-4.803, -12.224, -13.441], [-4.883, -2.173, -13.263], [-11.02, -10.921, -13.308], [-9.06, -2.191, -13.33], [-2.726, -0.954, -13.426], [-8.954, -7.165, -13.186], [-8.139, -8.816, -11.869], [-4.327, -6.008, -11.787], [-4.339, -10.839, -11.804], [-8.179, -3.419, -11.73], [-8.33, -10.994, -11.743], [-4.113, -0.702, -11.734], [-8.559, -5.692, -11.516], [-1.879, -1.863, -10.698], [-5.968, -2.323, -10.563], [-10.469, -10.59, -10.408], [-6.343, -6.262, -10.21], [-6.372, -10.494, -10.177], [-2.318, -6.154, -10.162], [-10.493, -8.404, -8.944], [-2.179, -3.933, -8.913], [-6.291, -0.176, -8.937], [-1.984, -0.092, -8.798], [-6.267, -8.363, -8.785], [-6.192, -4.152, -8.773], [-8.42, -8.356, -7.392], [-8.408, -4.118, -7.458], [-4.155, -8.36, -7.361], [-4.137, -4.125, -7.303], [-4.187, -0.055, -7.461], [0.076, -0.043, -7.342], [-8.366, -6.232, -5.957], [-8.346, -2.115, -5.876], [-4.16, -6.262, -5.902], [-4.177, -2.049, -5.863], [-8.358, -10.473, -5.95], [-4.164, -10.452, -5.903], [-6.262, -10.436, -4.428], [-6.262, -6.262, -4.428], [-10.436, -10.436, -4.428], [-2.087, -6.262, -4.428], [-2.087, -2.087, -4.428], [-6.262, -2.087, -4.428], [-6.262, -8.349, -2.952], [-6.262, -4.174, -2.952], [-10.436, -8.349, -2.952], [-2.087, -4.174, -2.952], [-6.262, -12.524, -2.952], [-10.436, -12.524, -2.952], [0.0, 0.0, -1.476], [-4.174, -8.349, -1.476], [-4.174, 0.0, -1.476], [-8.349, -8.349, -1.476], [-8.349, -4.174, -1.476], [-4.174, -4.174, -1.476], [-4.174, -10.436, 0.0], [-4.174, -6.262, 0.0], [-8.349, -10.436, 0.0], [-8.349, -6.262, 0.0], [-8.349, -2.087, 0.0], [-4.174, -2.087, 0.0], [-6.262, -2.087, 1.476], [-10.436, -10.436, 1.476], [-2.087, -2.087, 1.476], [-6.262, -10.436, 1.476], [-6.262, -6.262, 1.476], [-2.087, -6.262, 1.476], [-10.436, -12.524, 2.952], [-10.436, -8.349, 2.952], [-6.262, -12.524, 2.952], [-6.262, -8.349, 2.952], [-6.262, -4.174, 2.952], [-2.087, -4.174, 2.952], [-4.174, -4.174, 4.428], [-4.174, 0.0, 4.428], [-8.349, -4.174, 4.428], [0.0, 0.0, 4.428], [-4.174, -8.349, 4.428], [-8.349, -8.349, 4.428], [-4.162, -2.08, 5.935], [-8.349, -10.435, 5.839], [-8.357, -2.08, 5.941], [-4.174, -10.439, 5.839], [-4.163, -6.27, 5.936], [-8.357, -6.27, 5.941], [-2.09, -6.343, 7.477], [-2.09, -2.003, 7.477], [-6.258, -6.261, 7.415], [-6.257, -2.088, 7.414], [-10.437, -10.519, 7.27], [-6.263, -10.355, 7.269], [-2.104, -4.173, 8.852], [-10.446, -8.568, 8.838], [-6.277, -12.304, 8.84], [-6.254, -8.376, 8.869], [-10.43, -12.498, 8.87], [-6.257, -4.175, 8.932], [-4.123, -11.946, 10.324], [-8.295, -8.924, 10.324], [-4.244, -8.94, 10.364], [-8.423, -11.93, 10.37], [-8.343, -4.171, 10.391], [-4.203, -4.173, 10.438], [-3.218, -6.593, 11.235], [-3.217, -1.753, 11.239], [-0.857, -1.764, 11.253], [-9.206, -6.582, 11.249], [-4.113, -10.465, 12.591], [-8.286, -10.409, 12.598], [-4.08, -7.933, 12.793], [-4.077, -0.419, 12.798], [-8.336, -7.941, 12.802], [-8.335, -0.41, 12.807], [-4.117, -5.408, 12.838], [-4.117, -2.942, 12.841], [-8.31, -5.385, 12.858], [-8.308, -2.965, 12.857], [-10.375, -11.75, 12.904], [-6.202, -9.127, 12.904], [-6.233, -6.67, 12.957], [-6.232, -1.682, 12.961], [-6.205, -4.175, 12.941], [-6.225, -11.589, 13.003], [-10.402, -9.288, 13.0], [-2.046, -1.695, 13.129], [-10.396, -6.657, 13.124], [-2.06, -4.176, 13.214], [-4.845, -11.678, 14.942], [-9.02, -9.205, 14.937], [-4.844, -6.692, 14.95], [-4.843, -1.663, 14.954], [-11.138, -10.456, 14.963], [-6.963, -10.426, 14.967], [-6.948, -0.423, 14.978], [-6.951, -7.933, 14.974], [-6.934, -5.43, 14.995], [-6.933, -2.924, 14.998], [-9.015, -11.687, 14.925], [-4.842, -9.193, 14.921], [-2.777, -0.395, 15.045], [-2.778, -7.963, 15.036], [-8.998, -4.175, 15.074], [-4.846, -4.176, 15.007], [-0.642, -1.664, 15.051], [-2.788, -5.437, 15.123], [-2.786, -2.917, 15.127], [-8.992, -6.688, 15.043], [-3.426, -1.653, 17.115], [-11.771, -11.695, 17.062], [-7.599, -9.189, 17.057], [-3.43, -6.702, 17.103], [-7.579, -4.174, 17.1], [-5.499, -0.416, 17.031], [-7.595, -11.674, 17.074], [-9.682, -10.447, 17.019], [-5.506, -10.438, 17.018], [-3.422, -9.208, 17.066], [-5.503, -7.944, 17.023], [-9.678, -7.948, 17.053], [-7.586, -6.684, 17.07], [-9.675, -5.431, 17.106], [-5.497, -5.435, 17.048], [-3.419, -4.176, 17.142], [-5.494, -2.918, 17.054], [-1.326, -2.921, 17.114], [-7.584, -1.668, 17.078], [-1.328, -0.409, 17.07], [-2.016, -4.173, 19.158], [-6.188, -1.668, 19.139], [-6.198, -11.688, 19.13], [-10.373, -9.199, 19.111], [-6.193, -6.686, 19.121], [-4.113, -2.918, 19.162], [-2.019, -1.664, 19.15], [-4.112, -0.417, 19.142], [-8.281, -0.42, 19.139], [-10.372, -11.698, 19.107], [-4.117, -10.45, 19.12], [-8.294, -10.441, 19.121], [-6.202, -9.197, 19.096], [-8.287, -7.943, 19.117], [-4.12, -7.942, 19.122], [-10.372, -6.688, 19.124], [-4.118, -5.436, 19.148], [-8.272, -5.432, 19.143], [-6.19, -4.172, 19.13], [-8.27, -2.916, 19.151], [-8.953, -6.688, 21.153], [-4.786, -4.173, 21.196], [-0.608, -1.664, 21.19], [-8.964, -11.697, 21.183], [-4.792, -9.196, 21.157], [-2.699, -5.429, 21.185], [-8.95, -4.167, 21.192], [-2.698, -2.919, 21.217], [-6.868, -2.922, 21.225], [-4.784, -1.668, 21.228], [-6.873, -0.423, 21.212], [-2.7, -0.42, 21.218], [-4.787, -11.691, 21.203], [-6.882, -10.445, 21.189], [-11.041, -10.454, 21.175], [-8.96, -9.201, 21.182], [-2.698, -7.941, 21.165], [-6.876, -7.941, 21.164], [-4.789, -6.684, 21.201], [-6.859, -5.418, 21.203]]}, "structure_relaxed_in_r2scan": {"lattice_angstrom": [[-8.349, 0.0, 0.0], [-4.174, -12.523, 0.0], [-3.399, 1.767, 38.889]], "species": ["Ge", "Ni", "Ni", "Ni", "Ge", "Ge", "Ni", "Ni", "Ni", "Ni", "Ni", "Ge", "Ge", "Ni", "Ni", "Ni", "Ni", "Ni", "Ni", "Ni", "Ge", "Ni", "Ge", "Ni", "Ge", "Ge", "Ge", "Ni", "Ni", "Ni", "Ni", "Ni", "Ni", "Ni", "Ni", "Ni", "Ni", "Ni", "Ni", "Ni", "P", "P", "P", "P", "Ni", "P", "P", "In", "In", "In", "In", "In", "In", "P", "P", "P", "P", "P", "P", "In", "In", "In", "In", "In", "In", "P", "P", "P", "P", "P", "P", "In", "In", "In", "In", "In", "In", "P", "P", "P", "P", "P", "P", "In", "In", "In", "In", "In", "In", "P", "P", "P", "P", "P", "P", "In", "In", "In", "In", "In", "In", "P", "P", "P", "P", "P", "P", "In", "In", "In", "In", "In", "In", "P", "P", "P", "P", "P", "P", "In", "In", "In", "In", "In", "In", "P", "P", "P", "P", "P", "P", "In", "In", "In", "In", "In", "In", "P", "P", "P", "P", "Ni", "Ni", "Ni", "Ni", "Ni", "Ni", "Ni", "Ni", "Ni", "Ni", "Ni", "Ni", "Ge", "Ge", "Ni", "Ge", "Ge", "Ni", "Ni", "Ge", "Ni", "Ni", "Ni", "Ni", "Ni", "Ni", "Ni", "Ni", "Ni", "Ni", "Ge", "Ge", "Ni", "Ni", "Ni", "Ge", "Ge", "Ni", "Ni", "Ge", "Ge", "Ge", "Ge", "Ge", "Ge", "Ni", "Ni", "Ni", "Ni", "Ni", "Ni", "Ni", "Ni", "Ni", "Ni", "Ni", "Ni", "Ni", "Ni", "Ni", "Ge", "Ge", "Ge", "Ge", "Ge", "Ni", "Ni", "Ni", "Ni", "Ni", "Ni", "Ni", "Ni", "Ni", "Ni", "Ni", "Ni", "Ni", "Ni", "Ni", "Ge", "Ge", "Ge", "Ge", "Ge", "Ni", "Ni", "Ni", "Ni", "Ni", "Ni", "Ni", "Ni", "Ni", "Ni", "Ni", "Ni", "Ni", "Ni", "Ni"], "cartesian_positions_angstrom": [[-8.311, -8.447, -15.645], [-8.331, -10.964, -15.687], [-6.211, -7.213, -15.672], [-10.434, -9.722, -15.657], [-4.143, -0.948, -15.606], [-8.323, -3.435, -15.563], [-6.211, -9.71, -15.694], [-4.135, -8.434, -15.679], [-10.433, -12.189, -15.641], [-6.216, -4.67, -15.621], [-6.215, -2.18, -15.595], [-4.132, -5.939, -15.589], [-4.144, -10.965, -15.619], [-8.324, -5.96, -15.612], [-4.158, -3.426, -15.579], [-2.052, -4.707, -15.597], [-8.335, -0.956, -15.597], [-6.22, -12.228, -15.642], [-10.382, -7.194, -15.593], [-2.054, -2.188, -15.593], [-6.868, -5.964, -13.722], [-9.035, -9.656, -13.668], [-6.876, -10.952, -13.712], [-9.035, -12.232, -13.641], [-6.947, -0.917, -13.642], [-11.077, -8.426, -13.648], [-2.784, -3.45, -13.625], [-6.874, -8.478, -13.598], [-6.919, -3.399, -13.501], [-4.783, -9.662, -13.596], [-9.012, -4.705, -13.479], [-4.824, -7.232, -13.538], [-4.834, -4.665, -13.435], [-2.731, -5.973, -13.46], [-4.813, -12.225, -13.462], [-4.885, -2.17, -13.255], [-11.045, -10.928, -13.359], [-9.081, -2.187, -13.334], [-2.747, -0.94, -13.482], [-8.946, -7.17, -13.204], [-8.121, -8.79, -11.834], [-4.324, -6.03, -11.792], [-4.336, -10.828, -11.83], [-8.21, -3.449, -11.726], [-8.32, -10.984, -11.737], [-4.067, -0.709, -11.73], [-8.579, -5.713, -11.479], [-1.871, -1.862, -10.668], [-5.937, -2.34, -10.603], [-10.471, -10.57, -10.42], [-6.339, -6.267, -10.21], [-6.35, -10.474, -10.179], [-2.344, -6.163, -10.13], [-10.488, -8.414, -8.927], [-2.182, -3.929, -8.914], [-6.28, -0.185, -8.978], [-1.976, -0.074, -8.794], [-6.258, -8.356, -8.775], [-6.192, -4.147, -8.794], [-8.409, -8.355, -7.383], [-8.401, -4.115, -7.461], [-4.153, -8.364, -7.345], [-4.146, -4.121, -7.302], [-4.186, -0.054, -7.471], [0.097, -0.039, -7.347], [-8.364, -6.226, -5.95], [-8.344, -2.11, -5.877], [-4.16, -6.256, -5.897], [-4.179, -2.043, -5.864], [-8.359, -10.476, -5.946], [-4.16, -10.457, -5.894], [-6.262, -10.436, -4.428], [-6.262, -6.262, -4.428], [-10.436, -10.436, -4.428], [-2.087, -6.262, -4.428], [-2.087, -2.087, -4.428], [-6.262, -2.087, -4.428], [-6.262, -8.349, -2.952], [-6.262, -4.174, -2.952], [-10.436, -8.349, -2.952], [-2.087, -4.174, -2.952], [-6.262, -12.524, -2.952], [-10.436, -12.524, -2.952], [0.0, 0.0, -1.476], [-4.174, -8.349, -1.476], [-4.174, 0.0, -1.476], [-8.349, -8.349, -1.476], [-8.349, -4.174, -1.476], [-4.174, -4.174, -1.476], [-4.174, -10.436, 0.0], [-4.174, -6.262, 0.0], [-8.349, -10.436, 0.0], [-8.349, -6.262, 0.0], [-8.349, -2.087, 0.0], [-4.174, -2.087, 0.0], [-6.262, -2.087, 1.476], [-10.436, -10.436, 1.476], [-2.087, -2.087, 1.476], [-6.262, -10.436, 1.476], [-6.262, -6.262, 1.476], [-2.087, -6.262, 1.476], [-10.436, -12.524, 2.952], [-10.436, -8.349, 2.952], [-6.262, -12.524, 2.952], [-6.262, -8.349, 2.952], [-6.262, -4.174, 2.952], [-2.087, -4.174, 2.952], [-4.174, -4.174, 4.428], [-4.174, 0.0, 4.428], [-8.349, -4.174, 4.428], [0.0, 0.0, 4.428], [-4.174, -8.349, 4.428], [-8.349, -8.349, 4.428], [-4.162, -2.078, 5.934], [-8.359, -10.433, 5.843], [-8.372, -2.077, 5.945], [-4.185, -10.439, 5.843], [-4.16, -6.271, 5.933], [-8.371, -6.272, 5.946], [-2.1, -6.343, 7.492], [-2.101, -2.004, 7.492], [-6.258, -6.261, 7.395], [-6.26, -2.088, 7.396], [-10.448, -10.506, 7.276], [-6.273, -10.366, 7.275], [-2.119, -4.172, 8.889], [-10.464, -8.564, 8.869], [-6.295, -12.307, 8.869], [-6.249, -8.37, 8.854], [-10.428, -12.502, 8.856], [-6.258, -4.175, 8.908], [-4.113, -11.965, 10.315], [-8.28, -8.909, 10.315], [-4.273, -8.947, 10.393], [-8.452, -11.926, 10.397], [-8.329, -4.174, 10.385], [-4.233, -4.174, 10.458], [-3.199, -6.595, 11.232], [-3.199, -1.753, 11.236], [-0.867, -1.763, 11.258], [-9.215, -6.587, 11.254], [-4.115, -10.481, 12.598], [-8.292, -10.395, 12.598], [-4.084, -7.925, 12.804], [-4.079, -0.425, 12.81], [-8.326, -7.936, 12.802], [-8.33, -0.415, 12.807], [-4.117, -5.418, 12.856], [-4.12, -2.932, 12.856], [-8.311, -5.389, 12.85], [-8.306, -2.962, 12.852], [-10.379, -11.747, 12.891], [-6.208, -9.133, 12.887], [-6.237, -6.673, 12.954], [-6.238, -1.677, 12.957], [-6.208, -4.177, 12.909], [-6.235, -11.589, 13.014], [-10.411, -9.287, 13.011], [-2.035, -1.685, 13.153], [-10.385, -6.675, 13.146], [-2.066, -4.175, 13.22], [-4.848, -11.68, 14.941], [-9.023, -9.199, 14.935], [-4.843, -6.695, 14.932], [-4.841, -1.658, 14.933], [-11.14, -10.466, 14.966], [-6.966, -10.413, 14.967], [-6.948, -0.417, 14.985], [-6.948, -7.938, 14.978], [-6.931, -5.42, 14.987], [-6.928, -2.933, 14.99], [-9.014, -11.675, 14.902], [-4.842, -9.204, 14.897], [-2.786, -0.388, 15.061], [-2.792, -7.968, 15.054], [-9.0, -4.174, 15.075], [-4.846, -4.177, 14.998], [-0.638, -1.666, 15.06], [-2.793, -5.438, 15.132], [-2.794, -2.914, 15.14], [-8.988, -6.688, 15.05], [-3.418, -1.651, 17.127], [-11.766, -11.699, 17.071], [-7.593, -9.184, 17.064], [-3.422, -6.704, 17.115], [-7.576, -4.174, 17.102], [-5.486, -0.415, 17.015], [-7.59, -11.671, 17.074], [-9.676, -10.449, 17.004], [-5.502, -10.436, 17.003], [-3.419, -9.214, 17.069], [-5.491, -7.944, 17.008], [-9.676, -7.949, 17.052], [-7.581, -6.681, 17.067], [-9.67, -5.432, 17.105], [-5.485, -5.436, 17.032], [-3.413, -4.178, 17.149], [-5.48, -2.915, 17.035], [-1.32, -2.919, 17.117], [-7.576, -1.672, 17.079], [-1.322, -0.409, 17.069], [-2.009, -4.174, 19.167], [-6.183, -1.666, 19.138], [-6.192, -11.692, 19.131], [-10.369, -9.198, 19.114], [-6.189, -6.688, 19.118], [-4.107, -2.917, 19.164], [-2.012, -1.665, 19.159], [-4.107, -0.416, 19.144], [-8.274, -0.42, 19.144], [-10.364, -11.699, 19.103], [-4.114, -10.452, 19.12], [-8.286, -10.441, 19.116], [-6.194, -9.199, 19.095], [-8.279, -7.941, 19.116], [-4.116, -7.943, 19.126], [-10.365, -6.686, 19.131], [-4.115, -5.438, 19.156], [-8.266, -5.429, 19.146], [-6.182, -4.169, 19.116], [-8.263, -2.917, 19.161], [-8.945, -6.688, 21.155], [-4.778, -4.171, 21.193], [-0.605, -1.668, 21.196], [-8.958, -11.698, 21.182], [-4.783, -9.195, 21.16], [-2.693, -5.429, 21.199], [-8.943, -4.17, 21.208], [-2.691, -2.92, 21.231], [-6.86, -2.92, 21.226], [-4.776, -1.67, 21.231], [-6.868, -0.422, 21.218], [-2.693, -0.423, 21.228], [-4.781, -11.692, 21.208], [-6.874, -10.448, 21.19], [-11.038, -10.455, 21.178], [-8.954, -9.203, 21.172], [-2.693, -7.938, 21.173], [-6.868, -7.944, 21.167], [-4.784, -6.683, 21.211], [-6.849, -5.414, 21.195]]}}, {"contact_face": "(110)", "contact_strains_percent": [2.3, -3.5], "area_angstrom2": 104.6, "formula": "Ge30In49Ni103P54", "electron_barrier_eV": 0.29, "hole_barrier_eV": 1.05, "interface_energy_J_per_m2": 0.89, "rough_electron_barriers_at_the_semiconductors_upper_and_lower_faces_from_the_field_in_its_middle_eV": [0.21, 0.37], "k_mesh": [4, 2, 1], "largest_force_eV_per_angstrom": 0.058, "relaxation_settled": true, "thickest_mixed_layer_angstrom": 3.0, "contact_atoms": 133, "contact_atoms_over_3.6_angstrom_from_the_semiconductors": 81, "structure_from_the_learned_potential": {"lattice_angstrom": [[8.349, 0.0, 0.0], [0.0, 12.523, 0.0], [3.284, -0.335, 38.378]], "species": ["Ni", "Ni", "Ni", "Ni", "Ni", "Ni", "Ni", "Ni", "Ni", "Ni", "Ni", "Ni", "Ge", "Ge", "Ni", "Ge", "Ge", "Ni", "Ge", "Ge", "Ni", "Ni", "Ni", "Ni", "P", "Ni", "Ni", "Ni", "Ni", "Ni", "Ni", "Ni", "Ni", "P", "Ni", "P", "P", "P", "In", "Ni", "Ni", "In", "In", "P", "In", "In", "Ni", "In", "P", "P", "P", "P", "P", "P", "In", "In", "In", "In", "In", "In", "P", "P", "P", "P", "P", "P", "In", "In", "In", "In", "In", "In", "P", "P", "P", "P", "P", "P", "In", "In", "In", "In", "In", "In", "P", "P", "P", "P", "P", "P", "In", "In", "In", "In", "In", "In", "P", "P", "P", "P", "P", "P", "In", "In", "In", "In", "In", "In", "P", "P", "P", "P", "P", "P", "In", "In", "In", "In", "In", "In", "P", "P", "P", "P", "P", "P", "In", "In", "In", "In", "In", "Ni", "In", "In", "Ni", "P", "P", "P", "P", "P", "P", "Ni", "Ni", "Ni", "Ni", "Ni", "Ni", "Ni", "Ni", "Ni", "Ni", "Ni", "Ni", "Ni", "Ni", "Ge", "Ni", "Ge", "Ge", "Ge", "Ni", "Ni", "Ge", "Ge", "Ni", "Ni", "Ni", "Ni", "Ni", "Ni", "Ni", "Ni", "Ni", "Ni", "Ni", "Ni", "Ni", "Ni", "Ni", "Ni", "Ni", "Ni", "Ge", "Ge", "Ge", "Ge", "Ge", "Ge", "Ni", "Ni", "Ni", "Ni", "Ni", "Ni", "Ni", "Ni", "Ni", "Ni", "Ni", "Ni", "Ni", "Ni", "Ni", "Ni", "Ni", "Ni", "Ge", "Ge", "Ge", "Ge", "Ge", "Ge", "Ni", "Ni", "Ni", "Ni", "Ni", "Ni", "Ni", "Ni", "Ni", "Ni", "Ni", "Ni", "Ni", "Ni", "Ni", "Ni", "Ni", "Ni", "Ge", "Ge", "Ge", "Ge", "Ge", "Ge"], "cartesian_positions_angstrom": [[3.439, 2.891, -15.215], [6.265, 0.733, -15.206], [6.146, 7.146, -15.178], [7.58, 9.22, -15.145], [2.049, 0.822, -15.129], [3.514, 9.083, -15.124], [4.87, 4.924, -15.105], [0.63, 11.278, -15.111], [4.85, 11.197, -15.086], [2.086, 7.042, -15.06], [7.696, 2.847, -15.092], [0.482, 5.043, -14.93], [5.601, 2.764, -14.138], [8.271, 7.23, -14.019], [1.39, 9.229, -13.955], [2.662, 5.022, -13.9], [2.741, 11.265, -13.908], [4.157, 0.848, -13.936], [-0.003, 0.734, -13.902], [5.554, 9.173, -13.794], [6.892, 11.266, -13.755], [1.505, 2.934, -13.723], [4.284, 6.806, -13.607], [6.693, 5.492, -13.481], [8.008, 3.831, -13.091], [3.879, 3.33, -12.754], [6.231, 0.888, -12.687], [3.502, 9.1, -12.597], [7.645, 9.187, -12.584], [1.945, 7.176, -12.522], [2.212, 0.826, -12.531], [4.65, 11.356, -12.462], [0.715, 11.275, -12.454], [5.006, 5.135, -12.132], [8.322, 2.061, -11.825], [1.338, 9.25, -11.782], [4.267, 0.89, -11.703], [3.999, 7.166, -11.464], [7.807, 6.892, -11.27], [6.898, 4.358, -11.255], [5.512, 8.762, -11.03], [2.138, 3.049, -10.983], [6.772, 11.07, -10.945], [0.936, 0.29, -10.863], [3.314, 10.304, -10.238], [6.335, 2.01, -10.226], [5.6, 6.261, -10.142], [2.005, 6.428, -9.949], [2.059, 12.328, -9.007], [6.293, 4.419, -9.038], [6.107, 8.127, -9.002], [6.357, 12.464, -8.783], [2.091, 4.202, -8.772], [2.108, 8.539, -8.626], [4.208, 12.562, -7.428], [4.26, 4.185, -7.454], [4.212, 8.308, -7.268], [0.082, 12.453, -7.341], [-0.074, 4.203, -7.39], [-0.147, 8.383, -7.46], [4.184, 2.113, -5.945], [4.186, 6.194, -5.871], [4.173, 10.477, -5.905], [0.009, 2.085, -5.94], [-0.008, 6.294, -5.928], [-0.021, 10.393, -5.871], [6.262, 10.436, -4.428], [6.262, 2.087, -4.428], [6.262, 6.262, -4.428], [2.087, 10.436, -4.428], [2.087, 2.087, -4.428], [2.087, 6.262, -4.428], [6.262, 0.0, -2.952], [6.262, 4.174, -2.952], [6.262, 8.349, -2.952], [2.087, 0.0, -2.952], [2.087, 4.174, -2.952], [2.087, 8.349, -2.952], [0.0, 8.349, -1.476], [0.0, 12.524, -1.476], [0.0, 4.174, -1.476], [4.174, 8.349, -1.476], [4.174, 12.524, -1.476], [4.174, 4.174, -1.476], [0.0, 10.436, 0.0], [0.0, 2.087, 0.0], [0.0, 6.262, 0.0], [4.174, 10.436, 0.0], [4.174, 2.087, 0.0], [4.174, 6.262, 0.0], [2.087, 6.262, 1.476], [2.087, 10.436, 1.476], [2.087, 2.087, 1.476], [6.262, 6.262, 1.476], [6.262, 10.436, 1.476], [6.262, 2.087, 1.476], [2.087, 8.349, 2.952], [2.087, 0.0, 2.952], [2.087, 4.174, 2.952], [6.262, 8.349, 2.952], [6.262, 0.0, 2.952], [6.262, 4.174, 2.952], [4.174, 4.174, 4.428], [4.174, 8.349, 4.428], [4.174, 12.524, 4.428], [0.0, 4.174, 4.428], [0.0, 8.349, 4.428], [0.0, 0.0, 4.428], [4.132, 6.265, 5.918], [4.202, 10.439, 5.942], [4.194, 2.076, 5.918], [-0.033, 6.251, 5.838], [-0.004, 10.458, 5.925], [0.018, 2.077, 5.942], [6.265, 2.016, 7.412], [6.274, 6.235, 7.323], [6.281, 10.425, 7.464], [2.123, 2.097, 7.409], [1.984, 6.232, 7.338], [2.096, 10.516, 7.39], [1.806, 8.395, 8.78], [2.13, 4.194, 8.857], [6.224, 4.16, 8.826], [6.411, 8.269, 8.863], [2.216, 0.044, 8.952], [6.279, -0.021, 9.016], [4.062, 7.756, 9.641], [-0.03, 4.138, 10.214], [4.245, 4.769, 10.32], [0.138, 0.009, 10.461], [4.161, 0.044, 10.673], [6.386, 7.956, 11.088], [0.68, 8.426, 11.11], [6.357, 10.533, 11.502], [3.311, 6.707, 11.922], [0.178, 2.155, 11.989], [4.572, 2.365, 12.13], [1.896, 10.938, 12.181], [7.404, 6.405, 12.252], [4.512, 8.585, 12.243], [2.123, 4.938, 12.35], [4.03, 10.752, 12.765], [8.381, 4.461, 12.767], [2.269, 2.737, 12.922], [4.177, 4.419, 12.932], [1.188, 0.424, 13.025], [2.394, 8.901, 13.06], [6.631, 2.579, 13.088], [5.202, 0.431, 13.099], [1.109, 6.758, 13.146], [5.444, 6.796, 13.154], [8.238, 10.822, 13.138], [7.406, 0.476, 14.316], [4.544, 2.493, 14.371], [1.952, 10.965, 14.39], [6.066, 4.646, 14.413], [4.638, 8.882, 14.4], [3.212, 0.495, 14.418], [6.048, 10.953, 14.412], [3.273, 6.76, 14.468], [7.448, 6.704, 14.467], [1.905, 4.682, 14.491], [0.436, 8.784, 14.49], [0.432, 2.534, 14.551], [8.127, 4.604, 15.636], [6.712, 8.854, 15.632], [3.986, 4.639, 15.649], [1.136, 0.478, 15.644], [5.345, 0.463, 15.639], [8.146, 10.906, 15.629], [3.974, 10.916, 15.648], [6.674, 2.561, 15.66], [5.346, 6.759, 15.674], [2.552, 8.833, 15.666], [2.535, 2.567, 15.678], [1.17, 6.724, 15.714], [0.448, 2.548, 16.964], [0.459, 8.821, 16.93], [6.045, 4.662, 16.924], [3.248, 0.467, 16.9], [6.048, 10.917, 16.917], [3.259, 6.73, 16.944], [7.417, 0.467, 16.914], [7.424, 6.739, 16.971], [4.629, 2.561, 16.944], [1.868, 10.907, 16.944], [4.648, 8.826, 16.956], [1.865, 4.646, 16.987], [8.126, 10.909, 18.179], [8.116, 4.652, 18.198], [5.333, 0.478, 18.174], [2.552, 8.823, 18.187], [5.336, 6.731, 18.206], [2.554, 2.552, 18.196], [1.172, 0.462, 18.174], [1.168, 6.74, 18.208], [6.714, 2.57, 18.184], [3.957, 10.913, 18.184], [6.732, 8.827, 18.191], [3.951, 4.646, 18.202], [7.428, 0.478, 19.427], [7.419, 6.743, 19.464], [4.645, 2.562, 19.452], [1.864, 10.906, 19.451], [4.646, 8.819, 19.448], [1.851, 4.642, 19.476], [6.04, 10.91, 19.447], [6.021, 4.651, 19.461], [3.263, 0.466, 19.442], [0.466, 8.834, 19.454], [3.255, 6.733, 19.458], [0.47, 2.557, 19.434], [6.726, 8.829, 20.718], [6.735, 2.57, 20.687], [3.964, 10.9, 20.717], [1.161, 6.75, 20.701], [3.931, 4.646, 20.766], [1.174, 0.474, 20.678], [8.105, 10.928, 20.719], [8.086, 4.67, 20.731], [5.358, 0.461, 20.704], [2.566, 8.821, 20.708], [5.335, 6.73, 20.745], [2.583, 2.557, 20.714], [6.036, 10.893, 22.017], [5.984, 4.637, 22.037], [3.275, 0.467, 21.947], [0.468, 8.85, 21.943], [3.243, 6.75, 21.98], [0.508, 2.573, 21.902], [4.654, 8.823, 21.948], [4.655, 2.553, 21.96], [1.856, 10.902, 21.947], [7.407, 6.722, 21.975], [1.836, 4.68, 21.963], [7.434, 0.465, 21.934]]}, "structure_relaxed_in_r2scan": {"lattice_angstrom": [[8.349, 0.0, 0.0], [0.0, 12.523, 0.0], [3.278, -0.352, 38.381]], "species": ["Ni", "Ni", "Ni", "Ni", "Ni", "Ni", "Ni", "Ni", "Ni", "Ni", "Ni", "Ni", "Ge", "Ge", "Ni", "Ge", "Ge", "Ni", "Ge", "Ge", "Ni", "Ni", "Ni", "Ni", "P", "Ni", "Ni", "Ni", "Ni", "Ni", "Ni", "Ni", "Ni", "P", "Ni", "P", "P", "P", "In", "Ni", "Ni", "In", "In", "P", "In", "In", "Ni", "In", "P", "P", "P", "P", "P", "P", "In", "In", "In", "In", "In", "In", "P", "P", "P", "P", "P", "P", "In", "In", "In", "In", "In", "In", "P", "P", "P", "P", "P", "P", "In", "In", "In", "In", "In", "In", "P", "P", "P", "P", "P", "P", "In", "In", "In", "In", "In", "In", "P", "P", "P", "P", "P", "P", "In", "In", "In", "In", "In", "In", "P", "P", "P", "P", "P", "P", "In", "In", "In", "In", "In", "In", "P", "P", "P", "P", "P", "P", "In", "In", "In", "In", "In", "Ni", "In", "In", "Ni", "P", "P", "P", "P", "P", "P", "Ni", "Ni", "Ni", "Ni", "Ni", "Ni", "Ni", "Ni", "Ni", "Ni", "Ni", "Ni", "Ni", "Ni", "Ge", "Ni", "Ge", "Ge", "Ge", "Ni", "Ni", "Ge", "Ge", "Ni", "Ni", "Ni", "Ni", "Ni", "Ni", "Ni", "Ni", "Ni", "Ni", "Ni", "Ni", "Ni", "Ni", "Ni", "Ni", "Ni", "Ni", "Ge", "Ge", "Ge", "Ge", "Ge", "Ge", "Ni", "Ni", "Ni", "Ni", "Ni", "Ni", "Ni", "Ni", "Ni", "Ni", "Ni", "Ni", "Ni", "Ni", "Ni", "Ni", "Ni", "Ni", "Ge", "Ge", "Ge", "Ge", "Ge", "Ge", "Ni", "Ni", "Ni", "Ni", "Ni", "Ni", "Ni", "Ni", "Ni", "Ni", "Ni", "Ni", "Ni", "Ni", "Ni", "Ni", "Ni", "Ni", "Ge", "Ge", "Ge", "Ge", "Ge", "Ge"], "cartesian_positions_angstrom": [[3.457, 2.914, -15.209], [6.282, 0.745, -15.191], [6.173, 7.164, -15.184], [7.597, 9.227, -15.153], [2.066, 0.833, -15.128], [3.524, 9.089, -15.114], [4.881, 4.951, -15.133], [0.64, 11.284, -15.106], [4.857, 11.215, -15.09], [2.081, 7.059, -15.087], [7.706, 2.864, -15.102], [0.496, 5.061, -14.943], [5.62, 2.758, -14.102], [8.283, 7.245, -14.021], [1.397, 9.242, -13.975], [2.679, 5.051, -13.921], [2.751, 11.271, -13.885], [4.171, 0.853, -13.953], [0.008, 0.745, -13.9], [5.546, 9.176, -13.792], [6.889, 11.253, -13.755], [1.513, 2.96, -13.732], [4.307, 6.816, -13.611], [6.695, 5.496, -13.488], [8.018, 3.855, -13.115], [3.864, 3.343, -12.762], [6.246, 0.819, -12.664], [3.485, 9.107, -12.593], [7.641, 9.194, -12.606], [1.97, 7.188, -12.556], [2.203, 0.802, -12.562], [4.652, 11.355, -12.444], [0.679, 11.271, -12.449], [5.007, 5.155, -12.15], [8.307, 2.1, -11.844], [1.325, 9.247, -11.813], [4.267, 0.926, -11.716], [4.013, 7.165, -11.448], [7.782, 6.929, -11.266], [6.887, 4.371, -11.264], [5.503, 8.781, -11.049], [2.148, 2.999, -10.978], [6.775, 11.072, -10.912], [0.919, 0.31, -10.87], [3.348, 10.296, -10.235], [6.348, 2.008, -10.229], [5.614, 6.282, -10.124], [1.998, 6.409, -9.974], [2.083, 12.314, -9.006], [6.283, 4.422, -9.051], [6.053, 8.177, -8.989], [6.361, 12.479, -8.758], [2.09, 4.184, -8.784], [2.096, 8.534, -8.651], [4.206, 12.565, -7.425], [4.26, 4.173, -7.456], [4.176, 8.293, -7.247], [0.102, 12.442, -7.337], [-0.084, 4.189, -7.403], [-0.164, 8.391, -7.482], [4.187, 2.108, -5.928], [4.183, 6.182, -5.862], [4.171, 10.474, -5.897], [0.012, 2.079, -5.93], [-0.014, 6.295, -5.939], [-0.019, 10.387, -5.866], [6.262, 10.436, -4.428], [6.262, 2.087, -4.428], [6.262, 6.262, -4.428], [2.087, 10.436, -4.428], [2.087, 2.087, -4.428], [2.087, 6.262, -4.428], [6.262, 0.0, -2.952], [6.262, 4.174, -2.952], [6.262, 8.349, -2.952], [2.087, 0.0, -2.952], [2.087, 4.174, -2.952], [2.087, 8.349, -2.952], [0.0, 8.349, -1.476], [0.0, 12.524, -1.476], [0.0, 4.174, -1.476], [4.174, 8.349, -1.476], [4.174, 12.524, -1.476], [4.174, 4.174, -1.476], [0.0, 10.436, 0.0], [0.0, 2.087, 0.0], [0.0, 6.262, 0.0], [4.174, 10.436, 0.0], [4.174, 2.087, 0.0], [4.174, 6.262, 0.0], [2.087, 6.262, 1.476], [2.087, 10.436, 1.476], [2.087, 2.087, 1.476], [6.262, 6.262, 1.476], [6.262, 10.436, 1.476], [6.262, 2.087, 1.476], [2.087, 8.349, 2.952], [2.087, 0.0, 2.952], [2.087, 4.174, 2.952], [6.262, 8.349, 2.952], [6.262, 0.0, 2.952], [6.262, 4.174, 2.952], [4.174, 4.174, 4.428], [4.174, 8.349, 4.428], [4.174, 12.524, 4.428], [0.0, 4.174, 4.428], [0.0, 8.349, 4.428], [0.0, 0.0, 4.428], [4.132, 6.266, 5.919], [4.194, 10.44, 5.936], [4.178, 2.076, 5.916], [-0.035, 6.249, 5.834], [-0.013, 10.461, 5.914], [0.002, 2.076, 5.939], [6.249, 2.004, 7.418], [6.28, 6.214, 7.331], [6.276, 10.411, 7.459], [2.104, 2.088, 7.419], [1.976, 6.233, 7.348], [2.086, 10.531, 7.386], [1.794, 8.415, 8.756], [2.13, 4.186, 8.862], [6.221, 4.148, 8.837], [6.406, 8.255, 8.865], [2.19, 0.041, 8.983], [6.258, -0.051, 9.026], [4.041, 7.692, 9.611], [-0.024, 4.152, 10.224], [4.237, 4.801, 10.317], [0.101, 0.019, 10.487], [4.146, 0.048, 10.709], [6.385, 7.956, 11.08], [0.696, 8.414, 11.115], [6.347, 10.514, 11.489], [3.299, 6.705, 11.908], [0.2, 2.176, 11.96], [4.563, 2.355, 12.146], [1.923, 10.981, 12.214], [7.415, 6.402, 12.237], [4.539, 8.578, 12.24], [2.109, 4.952, 12.364], [4.051, 10.754, 12.801], [8.347, 4.464, 12.809], [2.3, 2.732, 12.92], [4.151, 4.41, 12.93], [1.198, 0.47, 13.038], [2.413, 8.93, 13.008], [6.659, 2.539, 13.103], [5.25, 0.414, 13.106], [1.117, 6.772, 13.16], [5.455, 6.788, 13.156], [8.23, 10.934, 13.087], [7.422, 0.479, 14.346], [4.573, 2.494, 14.38], [1.928, 10.967, 14.411], [6.08, 4.626, 14.389], [4.65, 8.884, 14.394], [3.227, 0.494, 14.391], [6.059, 10.952, 14.427], [3.285, 6.752, 14.43], [7.454, 6.708, 14.456], [1.915, 4.667, 14.491], [0.434, 8.814, 14.458], [0.448, 2.525, 14.545], [8.13, 4.592, 15.632], [6.729, 8.838, 15.644], [4.001, 4.63, 15.635], [1.157, 0.463, 15.66], [5.342, 0.467, 15.65], [8.142, 10.887, 15.613], [3.975, 10.916, 15.631], [6.683, 2.556, 15.669], [5.357, 6.746, 15.66], [2.546, 8.83, 15.644], [2.547, 2.552, 15.675], [1.176, 6.731, 15.698], [0.461, 2.545, 16.971], [0.468, 8.816, 16.934], [6.048, 4.662, 16.919], [3.258, 0.457, 16.908], [6.05, 10.913, 16.923], [3.269, 6.724, 16.924], [7.425, 0.468, 16.906], [7.434, 6.735, 16.958], [4.634, 2.559, 16.944], [1.874, 10.9, 16.945], [4.648, 8.826, 16.94], [1.872, 4.636, 16.983], [8.133, 10.908, 18.17], [8.123, 4.65, 18.188], [5.342, 0.472, 18.181], [2.563, 8.816, 18.178], [5.34, 6.731, 18.191], [2.568, 2.542, 18.199], [1.177, 0.456, 18.18], [1.177, 6.732, 18.191], [6.723, 2.567, 18.187], [3.96, 10.903, 18.182], [6.733, 8.827, 18.193], [3.954, 4.641, 18.197], [7.434, 0.476, 19.426], [7.422, 6.738, 19.451], [4.653, 2.56, 19.455], [1.871, 10.9, 19.454], [4.651, 8.811, 19.445], [1.857, 4.633, 19.468], [6.044, 10.906, 19.454], [6.023, 4.647, 19.45], [3.264, 0.464, 19.437], [0.47, 8.83, 19.447], [3.26, 6.725, 19.446], [0.479, 2.552, 19.441], [6.733, 8.818, 20.725], [6.744, 2.565, 20.692], [3.97, 10.896, 20.721], [1.159, 6.746, 20.686], [3.935, 4.638, 20.767], [1.177, 0.47, 20.69], [8.11, 10.926, 20.713], [8.089, 4.661, 20.716], [5.358, 0.459, 20.706], [2.567, 8.817, 20.704], [5.348, 6.723, 20.739], [2.586, 2.552, 20.725], [6.042, 10.884, 22.02], [5.987, 4.639, 22.024], [3.278, 0.453, 21.948], [0.474, 8.851, 21.938], [3.246, 6.74, 21.961], [0.513, 2.571, 21.924], [4.655, 8.817, 21.931], [4.667, 2.544, 21.966], [1.858, 10.896, 21.955], [7.42, 6.714, 21.988], [1.832, 4.685, 21.952], [7.438, 0.464, 21.933]]}}], "notes_on_the_results": {"notes": ["in cells 1, 2 and 4 the two interfaces together are rich in the semiconductor's anions, as the search could choose among a face's endings and add atoms; a real contact with fewer to draw on could have another barrier", "the chemical potentials given are in the middle of the range that the two crystals allow; the search could add or remove atoms at those, as if from a reservoir, and the interface energy includes what that gained; had the two crystals been their only source, with pure elements left over, the same cells would give about 1.0 J/m², or less if those elements reacted in turn", "in 1 of its 4 cells the two crystals have mixed, so the interface isn't abrupt: the barrier there is that of the mixed layer found, and not of the contact's own crystal and face, and the interface energy includes the heat of that reaction, as far as this thin cell and short search let it go"]}, "run_times": ["structure search with the learned potential PET-MAD, 6 runs (156 to 241 atoms): 1,212 to 1,911 s each on 16 vCPUs (AMD EPYC).", "r²SCAN relaxation in our DFT code (156 atoms): 164 s on 16 vCPUs (AMD EPYC).", "r²SCAN single point in our DFT code (156 atoms): 1,040 s on 16 vCPUs (AMD EPYC).", "r²SCAN relaxation in our DFT code, 3 runs (220 to 241 atoms): 186 to 276 s each on 60 vCPUs (AMD EPYC).", "r²SCAN single point in our DFT code, 3 runs (220 to 241 atoms): 151 to 277 s each on 60 vCPUs (AMD EPYC)."]}